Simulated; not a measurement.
{"formula": "Y2Cu3Ag", "space_group": "P4mm", "property": "plasma frequency and Fermi velocity", "method": {"name": "r²SCAN", "program": "The DFT code and BoltzTraP2 26.3.1", "known_error": "In our tests on 28 metals, its plasma frequencies missed the measured ones by 13% in the median and were mostly too high, most of all in the magnets Fe and FeSn, at 1.7 and 2.6 times the measured."}, "notes": ["BoltzTraP2 interpolated the bands from 192 irreducible k-points. The sums over the Fermi surface are at 300 K, without spin–orbit coupling. The plasma frequency is Drude's, unscreened. All electrons are taken to have one mean free path λ, which isn't calculated. Correlations that make electrons heavier are left out."], "structure": {"cell": {"a": 3.509, "c": 8.965}, "sites": [["Y", "1a", 0, 0, 0], ["Y", "1b", 0.5, 0.5, 0.4811], ["Cu", "1a", 0, 0, 0.3098], ["Cu", "1a", 0, 0, 0.6596], ["Cu", "1b", 0.5, 0.5, 0.1715], ["Ag", "1b", 0.5, 0.5, 0.8059]], "relaxed_in": "r²SCAN", "starting_structure": "a calculated one from the Open Quantum Materials Database"}, "values": {"plasma_frequency_eV": 4.28, "rms_fermi_velocity_1e5_m_per_s": 5.78, "resistivity_times_mean_free_path_1e-16_ohm_m2": 16.3, "lowest_plasma_frequency_eV": 3.41, "highest_plasma_frequency_eV": 4.65, "resistivity_times_mean_free_path_along_best_axis_1e-16_ohm_m2": 13.9, "resistivity_times_mean_free_path_along_worst_axis_1e-16_ohm_m2": 25.4}, "ground_state": {"method": "r²SCAN", "program": "dft", "energy_above_hull_meV_per_atom": 98, "magnetic_order": "none"}, "notes_on_the_results": {"notes": ["The plasma frequency is 4.65 eV in the ab plane and 3.41 along c, with a root mean square of 4.28. On their own k-mesh, these sums have 0.38 states per eV and atom at the Fermi level.", "The resistivity times λ is 13.9 × 10⁻¹⁶ Ω m² in the ab plane and 25.4 along c, with a harmonic mean of 16.3."]}, "run_times": {"this_property": ["r²SCAN single point with band energies, 3 runs (6 atoms, 384 k-points): from 22 s (bands at 84 k-points) to 42 s (bands at 320 k-points) on 4 vCPUs (Intel Xeon), summing to 99 s.", "BoltzTraP2, band interpolation and Boltzmann transport, 2 runs (6 atoms, 3 bands): 4 s (84 irreducible k-points) and 4 s (192 irreducible k-points) on 4 vCPUs (AMD EPYC).", "Together these used 7.1 vCPU-minutes."]}}